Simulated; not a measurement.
{"formula": "NaGa(SeO4)2", "space_group": "C2/m", "property": "refractive index and optical absorption", "method": {"name": "r²SCAN by independent particles, moved to HSE06's gap, without excitons, local fields, phonons or spin–orbit coupling", "program": "dft", "known_error": "In our tests on 54 crystals with direct gaps over 1.2 eV, it missed the refractive index measured below the gap by 3% on average, while Abbe numbers were about a quarter too high, and absorption near the edge was often only half the measured."}, "notes": ["The remaining notes are on the crystal's structure and ground state.", "The gap in r²SCAN is typically 20 to 30% too narrow, by our tests."], "values": {"refractive_index_at_long_wavelengths": 1.72, "electronic_permittivity": 2.97, "refractive_index_at_589_nm": 1.75, "refractive_index_at_589_nm_by_polarisation": {"nearly perpendicular to the bc plane": 1.73, "along b": 1.74, "at 3° from c": 1.77}, "birefringence_at_long_wavelengths": 0.043, "birefringence_at_589_nm": 0.044, "abbe_number": 48, "onset_of_direct_absorption_at_1_per_μm_eV": 5.43, "onset_above_band_gap_eV": 0.66, "onset_of_direct_absorption_at_10_per_μm_eV": 6.19, "direct_absorption_at_589_nm_per_μm": 0, "efficiency_of_an_ideal_solar_cell_0.5_μm_thick_by_direct_absorption_percent": 0.0}, "structure": {"cell": {"a": 8.119, "b": 5.392, "c": 7.122, "beta": 92.36}, "sites": [["Na", "2a", 0, 0, 0], ["Ga", "2c", 0, 0, 0.5], ["Se", "4i", 0.3645, 0, 0.7206], ["O", "4i", 0.2369, 0, 0.5341], ["O", "4i", 0.2852, 0, 0.9232], ["O", "8j", 0.0153, 0.2508, 0.296]], "relaxed_in": "r²SCAN", "starting_structure": "a calculated one, made by putting other elements into a structure from the Materials Project or the Crystallography Open Database and relaxing it with the learned potential PET-OMat"}, "ground_state": {"method": "r²SCAN", "program": "dft", "energy_above_hull_meV_per_atom": 0, "magnetic_order": "none"}, "notes_on_the_results": {"notes": ["Every transition is moved up by 1.28 eV, which makes the least direct gap 4.99 eV, as in HSE06. The band gap in HSE06 is 4.77 eV, and without phonons nothing is absorbed between the two.", "The transition across r²SCAN's least direct gap, at Γ, is weak: its Kane energy 2|p|²/m is 0.17 eV, as a mean over polarisations. The first transition at that point whose mean Kane energy is 1 eV or more lies 0.82 eV higher.", "Direct absorption that is under 1 per μm, but can still matter in a thick piece, begins at the least direct gap of 4.99 eV.", "Some polarisation reaches 1 per μm at 5.19 eV, and at 6.01 eV all of them do, a spread of 0.83 eV. The first polarisation lies along b and the last at 20° from c, 90° apart.", "Up to 12 eV, the mean ε₂, smoothed by 0.1 eV, has peaks of 2.4 at 7.5 eV, 2.6 at 8.4 eV, 3.7 at 10.3 eV and 3.5 at 11.3 eV.", "The onsets share the error of HSE06's gap. In our tests on crystals other than halides to which it gave 4 to 6 eV, HSE06 missed 14 measured band gaps by 0.4 eV on average, nearly always too narrow, and 28 edges of absorption by as much, either way."]}, "run_times": {"this_property": ["HSE06 single point with band energies (12 atoms, 45 k-points, bands at 6 k-points): 22 s on 16 vCPUs (Intel Xeon).", "r²SCAN single point with independent-particle optics (12 atoms, 120 k-points, 60-point k-mesh for the optics, 86 bands, k·p interpolation between the k-points): 52 s on 4 vCPUs (Intel Xeon).", "r²SCAN single point with independent-particle optics (12 atoms, 120 k-points, 1 k-point for the optics, 21 empty bands): 20 s on 4 vCPUs (Intel Xeon).", "Together these used 11 vCPU-minutes."]}}